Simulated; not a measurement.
{"formula": "Sr4GaAl", "space_group": "P4/mmm", "property": "relaxed structure and formation energy", "method": {"name": "r²SCAN", "program": "dft", "known_error": "On layered and molecular crystals in our tests, it missed measured formation enthalpies by 0.09 eV per atom on average, and without dispersion forces made volumes 4% too large. Its competing phases and elements may have used any of our builds. Put on one zero, their energies agreed within 0.13 meV per atom in nine of ten, but about one magnetic run in fifty ended in another state."}, "notes": ["A learned potential took the relaxation's first steps, and DFT finished it. No distortion of lower symmetry was looked for, except any that an order of spins or orbitals brings, so the crystal may be unstable against one.", "The hull is built from a list of measured and predicted phases of these elements, in the same method. Most of those were relaxed by a learned potential and then loosely by DFT, which in a few left the potential's cell as it was.", "The states at the Fermi level are averaged over about 0.1 eV.", "A label such as Sr1 counts that element's sites, in the structure's order.", "The formation energy is relative to fcc Sr (ferromagnetic in r²SCAN, unlike the real metal; the moments lower that metal by about 8 meV per Sr atom), α-Ga and fcc Al.", "Our list of phases has no other structure of this formula, so none was compared."], "caution": "Some of these results are doubtful; see the notes after them.", "structure": {"cell": {"a": 3.948, "c": 14.759}, "sites": [["Sr", "2g", 0, 0, 0.3671], ["Sr", "2h", 0.5, 0.5, 0.1266], ["Ga", "1a", 0, 0, 0], ["Al", "1d", 0.5, 0.5, 0.5]], "relaxed_in": "r²SCAN", "before_relaxation": {"source": "a calculated one from the Alexandria database", "space_group": "P4/mmm", "cell": {"a": 3.999, "c": 14.249}, "sites": [["Sr", "2g", 0, 0, 0.3668], ["Sr", "2h", 0.5, 0.5, 0.1289], ["Ga", "1a", 0, 0, 0], ["Al", "1d", 0.5, 0.5, 0.5]]}}, "values": {"formation_energy_eV_per_atom": -0.206, "energy_above_hull_meV_per_atom": 53, "cohesive_energy_eV_per_atom": 2.47, "band_gap_eV": 0.0, "states_at_fermi_level_per_eV_per_atom": 0.48, "unenhanced_sommerfeld_coefficient_mJ_per_K2_per_mol_of_atoms": 1.13, "density_g_per_cm3": 3.23, "volume_Å3_per_atom": 38.34, "magnetic_order": "ferrimagnetic", "kind_of_order_is_decided_in_this_method": true, "net_moment_μB_per_formula_unit": 0.03, "dimensions_of_bonding": 2, "is_polar": false, "nearest_neighbours_Å": {"Sr–Ga": 3.36, "Sr–Al": 3.41}, "neighbours": {"Sr1": "4 Al at 3.41 Å and 5 Sr (1 at 3.92 and 4 at 3.95 Å)", "Sr2": "4 Ga at 3.36 Å and 5 Sr (1 at 3.74 and 4 at 3.95 Å)", "Ga": "8 Sr at 3.36 Å [cube]", "Al": "8 Sr at 3.41 Å [cube]"}, "shortest_distances_of_other_pairs_Å": {"Ga–Ga": 3.95, "Al–Al": 3.95}, "lowest_mixture_of_other_formulas": [{"formula": "Sr8Al7", "space_group": "P2_13", "share_of_atoms": 0.357, "formation_energy_eV_per_atom": -0.244, "structure_is_from": "the Materials Project"}, {"formula": "Sr8Ga7", "space_group": "P2_13", "share_of_atoms": 0.357, "formation_energy_eV_per_atom": -0.481, "structure_is_from": "the Materials Project"}, {"formula": "Sr", "share_of_atoms": 0.286}], "energy_above_that_mixture_meV_per_atom": 53}, "notes_on_the_results": {"notes": ["The strongest bonds, judged by their lengths, form layers, and the shortest contact between those is Sr–Sr at 4.52 Å.", "DFT often gives a metal weak moments that the real one lacks, so this one's may not be real.", "The Sr–Sr contact of 4.52 Å isn't counted as a bond, but is at most 5% longer than the bonds in Sr metal, so the crystal's bonding may well be three-dimensional after all."]}, "run_times": {"relaxation_and_ground_state": ["The learned potential PET-MAD, first guess at the structure, which DFT may not use (6 atoms): 11 s on 4 vCPUs (Intel Xeon).", "r²SCAN single point, 4 runs (6 atoms): from 5 s (243 k-points, light settings) to 15 s (243 k-points, spin-polarised, light settings) on 4 vCPUs (AMD EPYC), summing to 42 s.", "r²SCAN relaxation, 3 runs (6 atoms, 4 steps): from 10 s (392 k-points) to 19 s (392 k-points, spin-polarised) on 16 vCPUs (AMD EPYC), summing to 43 s.", "r²SCAN relaxation (6 atoms, 196 k-points, 5 steps): 9 s on 4 vCPUs (AMD EPYC).", "r²SCAN single point with band energies (6 atoms, 392 k-points, bands at 111 k-points, spin-polarised): 17 s on 16 vCPUs (AMD EPYC).", "Together these used 20 vCPU-minutes."]}}